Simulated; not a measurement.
{"formula": "Y3Co4Al12", "space_group": "P6_3/mmc", "property": "electric field gradients and quadrupole couplings", "method": {"name": "r²SCAN", "program": "dft", "known_error": "In our tests on 74 crystals, 83 quadrupole couplings of various elements lay typically 10% from the measured ones, and within 25% four times in five, though small ones can be far off."}, "notes": ["The gradients are for atoms at rest. Vzz is the tensor's principal value of largest size. A coupling is the size of eQVzz/h, for the isotope's tabulated quadrupole moment Q (Stone, IAEA, INDC(NDS)-0833, 2021). A site's number counts its element's sites in the structure's order."], "caution": "Some of these results are doubtful; see the notes after them.", "values": {"sites": {"Y": {"Vzz_1e21_V_per_m2": 4.16, "asymmetry": 0.34}, "Co1": {"Vzz_1e21_V_per_m2": 1.69, "asymmetry": 0.0, "isotope": "59Co", "quadrupole_coupling_size_MHz": 17.2, "highest_NQR_line_MHz": 3.68}, "Co2": {"Vzz_1e21_V_per_m2": -4.6, "asymmetry": 0.15, "isotope": "59Co", "quadrupole_coupling_size_MHz": 46.7, "highest_NQR_line_MHz": 10.0}, "Al1": {"Vzz_1e21_V_per_m2": -3.81, "asymmetry": 0.0, "Vzz_axis": "along c (towards a neighbouring Co)", "isotope": "27Al", "quadrupole_coupling_size_MHz": 13.5, "highest_NQR_line_MHz": 4.05}, "Al2": {"Vzz_1e21_V_per_m2": 3.23, "asymmetry": 0.0, "Vzz_axis": "along c", "isotope": "27Al", "quadrupole_coupling_size_MHz": 11.4, "highest_NQR_line_MHz": 3.43}, "Al3": {"Vzz_1e21_V_per_m2": -1.81, "asymmetry": 0.84, "Vzz_axis": "along c", "isotope": "27Al", "quadrupole_coupling_size_MHz": 6.42, "highest_NQR_line_MHz": 1.74}, "Al4": {"Vzz_1e21_V_per_m2": 1.62, "asymmetry": 0.25, "Vzz_axis": "at 70° to its shortest bond (to Co)", "isotope": "27Al", "quadrupole_coupling_size_MHz": 5.73, "highest_NQR_line_MHz": 1.7}}}, "structure": {"cell": {"a": 8.608, "c": 9.221}, "sites": [["Y", "6h", 0.1943, 0.3886, 0.25], ["Co", "2a", 0, 0, 0], ["Co", "6g", 0.5, 0, 0], ["Al", "2b", 0, 0, 0.25], ["Al", "4f", "1/3", "2/3", 0.0164], ["Al", "6h", 0.5599, 0.1198, 0.25], ["Al", "12k", 0.1629, 0.3258, 0.5748]], "relaxed_in": "r²SCAN", "starting_structure": "a guess, made by putting other elements into another crystal's structure, and relaxing or resizing it with learned potentials"}, "ground_state": {"method": "r²SCAN", "program": "dft", "energy_above_hull_meV_per_atom": 0, "magnetic_order": "none"}, "notes_on_the_results": {"notes": ["By Löwdin's projections, Al1's p orbital along the axis of Vzz holds 0.83 electrons, and the two across it 0.68 each on average; Al2's p orbital along the axis of Vzz holds 0.68 electrons, and the two across it 0.82 each on average; Al3's p orbital along the axis of Vzz holds 0.81 electrons, and the two across it 0.74 each on average. These counts move charge from anions to cations, so they compare only between sites with like neighbours, and to about 0.03 electron. In our tests an imbalance of under 0.2 electron followed the gradient poorly.", "At Y, Co1 and Co2, a coarser mesh of k-points may change the gradient by up to a quarter, or by 0.04 × 10²¹ V/m² where it is small.", "Where the asymmetry is near 1, Vzz's sign and axis say little."]}, "run_times": {"this_property": ["r²SCAN single point with electric field gradients, 2 runs (38 atoms): 13 s (6×6×6 k-mesh) and 22 s (5×5×5 k-mesh) on 16 vCPUs.", "r²SCAN single point (38 atoms, 6×6×6 k-mesh): 22 s on 16 vCPUs (AMD EPYC).", "Together these used 15 vCPU-minutes."]}}